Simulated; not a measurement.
{"formula": "LuBr3", "space_group": "C2/m", "property": "electric field gradients and quadrupole couplings", "method": {"name": "r²SCAN+rVV10", "program": "dft", "known_error": "In our tests on 74 crystals, 83 quadrupole couplings of various elements lay typically 10% from the measured ones, and within 25% four times in five, though small ones can be far off."}, "notes": ["The gradients are for atoms at rest. Vzz is the tensor's principal value of largest size. A coupling is the size of eQVzz/h, for the isotope's tabulated quadrupole moment Q (Stone, IAEA, INDC(NDS)-0833, 2021). A site's number counts its element's sites in the structure's order.", "Spin–orbit coupling is left out, which can move the gradients at and beside Lu. In our tests it moved some heavy elements' by next to nothing, and Bi's in Bi₂Se₃ by over half.", "The remaining notes are on the crystal's structure and ground state.", "The gap of a halide in r²SCAN+rVV10 is typically 25 to 35% too narrow, by our tests."], "caution": "The crystal's structure or ground state is in some doubt; see the notes after the results.", "structure": {"cell": {"a": 6.902, "b": 11.933, "c": 6.749, "beta": 109.8}, "sites": [["Lu", "4g", 0, 0.1664, 0], ["Br", "4i", 0.2307, 0, 0.2501], ["Br", "8j", 0.2448, 0.174, 0.7548]], "relaxed_in": "r²SCAN+rVV10", "starting_structure": "a calculated one from the Alexandria database"}, "values": {"sites": {"Lu": {"Vzz_1e21_V_per_m2": 0.66, "asymmetry": 0.32, "isotope": "175Lu", "quadrupole_coupling_size_MHz": 55.4, "highest_NQR_line_MHz": 11.7}, "Br1": {"Vzz_1e21_V_per_m2": -11.5, "asymmetry": 0.16, "Vzz_axis": "at 89° to its shortest bond (to Lu)", "isotope": "79Br", "quadrupole_coupling_size_MHz": 85.9, "highest_NQR_line_MHz": 43.1}, "Br2": {"Vzz_1e21_V_per_m2": -11.3, "asymmetry": 0.2, "Vzz_axis": "at 89° to its shortest bond (to Lu)", "isotope": "79Br", "quadrupole_coupling_size_MHz": 84.4, "highest_NQR_line_MHz": 42.5}}}, "ground_state": {"method": "r²SCAN+rVV10", "program": "dft", "energy_above_hull_meV_per_atom": 0, "magnetic_order": "none"}, "notes_on_the_results": {"notes": ["By Löwdin's projections, Br1's p orbital along the axis of Vzz holds 1.84 electrons, and the two across it 1.75 each on average; Br2's p orbital along the axis of Vzz holds 1.84 electrons, and the two across it 1.75 each on average. These counts move charge from anions to cations, so they compare only between sites with like neighbours, and to about 0.03 electron. In our tests an imbalance of under 0.2 electron followed the gradient poorly.", "The remaining notes are on the crystal's structure and ground state.", "Learned potentials relaxed some other structures of this formula and put them higher, and DFT didn't calculate them, so one may still be lower."]}, "run_times": {"this_property": ["r²SCAN+rVV10 single point with electric field gradients (8 atoms, 180 k-points): 36 s on 4 vCPUs (Intel Xeon).", "r²SCAN+rVV10 single point (8 atoms, 180 k-points): 44 s on 4 vCPUs (Intel Xeon).", "Together these used 5.3 vCPU-minutes."]}}